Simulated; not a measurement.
{"reaction": "Fe(CO)4(NMe3) → Fe(CO)3(NMe3) + CO", "what": "Loss of CO from tetracarbonyl(trimethylamine)iron as a neutral molecule, in the gas", "ligands": {"CO": "carbonyl", "NMe3": "trimethylamine"}, "about": "Each species is calculated as one uncharged molecule in vacuum, in its lowest form found, whatever its form in a real solid, liquid or vapour. Molecules are chosen to fill series, and some have never been made.", "series": ["Loss of CO from Fe(CO)4Z (Z neutral) as a neutral molecule, in the gas"], "method": {"program": "The DFT code, in Gaussian basis sets, with all electrons and scalar relativity (X2C).", "structures": "Shapes, conformers and spins were searched with the learned potential OrbMol-v2. The lowest few of each spin were then relaxed in PBE0-D3(BJ), which also gave the harmonic vibrations. That used x2c-TZVPPall on C and H, and the energies' basis on other atoms.", "energies": "Single points on those structures, each with a search for lower electronic states, in x2c-TZVPPall (quadruple zeta from K on) with added diffuse functions, and with no counterpoise correction. Open shells are unrestricted, and so is a singlet where that lowers it. Each species has the spin that is lowest in ωB97M-V, which is the main method. ωB97M(2) is a double hybrid. Its second-order term can fail badly for a partly filled d shell, above all in the first row.", "CCSD(T)": "On restricted Hartree–Fock orbitals, in x2c-TZVPPall, plus MP2's change on going to x2c-QZVPPall with added diffuse functions. Hf to Hg instead have cc-pwCVTZ-PP and cc-pwCVQZ-PP, with core potentials. The valence is correlated, with any shells just under it, and the rest is frozen. It isn't extrapolated to a complete basis.", "thermal_terms": "An ideal gas at 1 bar, of rigid rotors with PBE0-D3(BJ)'s unscaled harmonic vibrations. The entropy of modes under about 100 cm⁻¹ is damped by Grimme's formula. Only one conformer counts, so entropies and free energies of floppy molecules are rough. All the methods share these terms, and the spin–orbit shift.", "charges_and_bond_orders": "Intrinsic charges and spin populations come from the DFT code's own form of intrinsic atomic orbitals, and bond orders are Wiberg–Mayer indices in similar orbitals.", "spin_orbit_coupling": "Only degenerate radicals' first-order lowering is counted, from their PBE0 orbitals, or for a free atom from the DFT code's built-in PBE atom."}, "check_against_measurements": "On 25 measured binding enthalpies of neutral ligands (mostly CO on transition metals, and amines and ethers on group 13), ωB97M-V is off by a mean of 13 kJ/mol (12%), and misses the marks that were set beforehand. Its changes between like molecules are 52% off, and 23 of the 27 clear ones have the right sign. The other methods' mean errors are PBE0-D3(BJ) 14% (a miss), r²SCAN-D4 17% (a miss), ωB97M(2) 27% (a miss), CCSD(T) 9.9% on 18. CCSD(T)'s leaves out 2 cases with a free Cu atom or opposed spins, withheld by a rule made after this check showed that such values can be far off.", "check_of_the_search": "Of 139 random reactions that were searched again, with 2.5 times the effort and other random starts, 0 of 263 species and 2 of 32 saddles came out over 4 kJ/mol lower. The largest fall in a barrier was 41 kJ/mol (13%). The reaction enthalpies moved by a mean of 0.1 kJ/mol (0.04%). That leaves out 1 whose repeat hadn't ended.", "doubts": ["Some of these results are doubtful; see the notes after them."], "products_less_reactants": {"enthalpy_at_298_K_kJ_per_mol": {"ωB97M-V": 97.6, "PBE0-D3(BJ)": 111.0, "r²SCAN-D4": 145.3, "ωB97M(2)": 220.2, "CCSD(T)": 134.3}, "agreement": "The 5 values agree on its sign. They span 123 kJ/mol, or 126% of ωB97M-V's.", "its_parts_kJ_per_mol": {"ωB97M-V electronic energy": 109.0, "spin–orbit shift": 0.0, "PBE0-D3(BJ) zero-point energy": -17.9, "heating to 298 K": 6.5}, "PBE0-D3(BJ)_entropy_at_298_K_J_per_mol_K": 194, "ωB97M-V_Gibbs_energy_at_1_bar_kJ_per_mol": {"298 K": 40, "500 K": 1, "700 K": -37}, "D3(BJ)_dispersion's_part_of_PBE0's_value_kJ_per_mol": 16.0}, "the_broken_bond_in_PBE0-D3(BJ)": {"ligand": "CO", "distances_Å": {"Fe–C": 1.782}, "bond_order": 0.81, "relaxed_force_constant_N_per_m": 282, "ligand's_intrinsic_charge_e": -0.23, "ligand's_Bader_charge_e": -0.26, "electronic_energy_to_part_the_unrelaxed_fragments_kJ_per_mol": 222, "their_relaxation_afterwards_kJ_per_mol": {"the rest": -97, "the ligand": -3}}, "ceilings_on_the_rate": {"method": "A rough ceiling, as no path was searched: the equilibrium constant, times the rate at which the two products would rejoin if every collision of hard spheres 5 Å across did so, and at most kT/h. A barrier to rejoining, a change of spin or the need to line up makes the real rate lower, perhaps by powers of ten. It's the forward rate alone, in the high-pressure limit, so a small molecule at a reactor's pressure can be far slower, and a surface far faster. The rates aren't checked against measurements, and an error of 10 kJ/mol changes one 8-fold at 300 °C. The methods share their entropies, whose error can be tenfold too, and isn't in the spread.", "200 °C": {"log10_of_the_rate_per_s": {"ωB97M-V": 9.2, "PBE0-D3(BJ)": 7.7, "r²SCAN-D4": 3.9, "ωB97M(2)": -4.3, "CCSD(T)": 5.2}, "spread_across_methods_in_powers_of_ten": 13.5, "in_ωB97M-V": {"set_by": "the products' parting", "ΔH_kJ_per_mol": 98, "log10_of_the_prefactor_of_exp(−ΔH/RT)_per_s": 20.0}}, "300 °C": {"log10_of_the_rate_per_s": {"ωB97M-V": 11.0, "PBE0-D3(BJ)": 9.8, "r²SCAN-D4": 6.7, "ωB97M(2)": -0.1, "CCSD(T)": 7.7}, "spread_across_methods_in_powers_of_ten": 11.2, "in_ωB97M-V": {"set_by": "the products' parting", "ΔH_kJ_per_mol": 97, "log10_of_the_prefactor_of_exp(−ΔH/RT)_per_s": 19.9}}, "400 °C": {"log10_of_the_rate_per_s": {"ωB97M-V": 12.3, "PBE0-D3(BJ)": 11.2, "r²SCAN-D4": 8.6, "ωB97M(2)": 2.8, "CCSD(T)": 9.4}, "spread_across_methods_in_powers_of_ten": 9.5, "in_ωB97M-V": {"set_by": "the products' parting", "ΔH_kJ_per_mol": 97, "log10_of_the_prefactor_of_exp(−ΔH/RT)_per_s": 19.8}}}, "species": [{"species": "Fe(CO)4(NMe3)", "name": "tetracarbonyl(trimethylamine)iron", "formula": "C7H9FeNO4", "spin": "singlet", "spins_tried": ["singlet", "triplet"], "starts_relaxed": {"by the learned potential": 30, "by DFT, until clearly higher": 4}, "in_PBE0-D3(BJ)": {"bonds_to_the_centre": [{"ligand": "CO", "count": 3, "distances_Å": {"Fe–C": 1.782}, "bond_order": 0.81, "relaxed_force_constant_N_per_m": 282, "ligand's_intrinsic_charge_e": -0.23}, {"ligand": "CO", "count": 1, "distances_Å": {"Fe–C": 1.756}, "bond_order": 0.91, "relaxed_force_constant_N_per_m": 332, "ligand's_intrinsic_charge_e": -0.1}, {"ligand": "NMe3", "count": 1, "distances_Å": {"Fe–N": 2.119}, "bond_order": 0.29, "relaxed_force_constant_N_per_m": 118, "ligand's_intrinsic_charge_e": 0.23}], "angles_degrees": {"C–Fe–C": [89, 90, 120, 121], "C–Fe–N": [91, 180]}, "centre's_charge_e": {"intrinsic": 0.55, "Bader": 0.77}, "dipole_moment_D": 5.14, "highest_filled_level_eV": -6.29, "orbital_gap_eV": 5.0, "zero_point_energy_kJ_per_mol": 417.6, "entropy_at_298_K_J_per_mol_K": 491, "strongest_harmonic_infrared_bands_[cm⁻¹,km/mol]": [[661, 178], [2045, 2632], [2079, 481], [2151, 351], [3029, 145]], "atoms_Å": "Fe 0.000 0.000 0.000; C -1.032 0.988 -1.066; O -1.692 1.599 -1.775; C 1.772 0.072 -0.174; O 2.910 0.094 -0.308; C -0.049 -1.292 -1.188; O -0.083 -2.131 -1.960; C -0.726 -1.105 1.195; O -1.190 -1.840 1.941; C 0.859 1.177 2.601; N 0.047 1.558 1.435; C 0.623 2.785 0.864; C -1.309 1.873 1.912; H 0.872 1.993 3.332; H 1.878 0.963 2.288; H 0.443 0.287 3.068; H 1.638 2.594 0.525; H 0.028 3.113 0.015; H 0.639 3.579 1.620; H -1.268 2.680 2.653; H -1.931 2.187 1.077; H -1.755 0.993 2.368"}}, {"species": "Fe(CO)3(NMe3)", "name": "tricarbonyl(trimethylamine)iron", "formula": "C6H9FeNO3", "spin": "triplet", "⟨S²⟩_in_ωB97M-V": 2.083, "spins_tried": ["singlet", "triplet"], "electronic_energies_of_other_low_spins_over_this_one_kJ_per_mol": {"singlet": {"ωB97M-V": 54.6, "PBE0-D3(BJ)": 55.8, "r²SCAN-D4": 35.1, "ωB97M(2)": -55.2}}, "starts_relaxed": {"by the learned potential": 50, "by DFT, until clearly higher": 7}, "in_PBE0-D3(BJ)": {"bonds_to_the_centre": [{"ligand": "CO", "count": 3, "distances_Å": {"Fe–C": 1.813}, "bond_order": 0.87, "relaxed_force_constant_N_per_m": 242, "ligand's_intrinsic_charge_e": -0.27}, {"ligand": "NMe3", "count": 1, "distances_Å": {"Fe–N": 2.087}, "bond_order": 0.21, "relaxed_force_constant_N_per_m": 119, "ligand's_intrinsic_charge_e": 0.14}], "angles_degrees": {"C–Fe–C": [98], "C–Fe–N": [119, 120]}, "centre's_charge_e": {"intrinsic": 0.66, "Bader": 0.81}, "centre's_intrinsic_spin_population": 2.03, "dipole_moment_D": 6.83, "highest_filled_level_eV": -5.53, "orbital_gap_eV": 4.06, "zero_point_energy_kJ_per_mol": 386.3, "entropy_at_298_K_J_per_mol_K": 487, "strongest_harmonic_infrared_bands_[cm⁻¹,km/mol]": [[486, 74], [1502, 93], [2031, 2773], [2120, 351], [3007, 177]], "atoms_Å": "Fe 0.000 0.000 0.000; C -0.958 -0.984 -1.183; O -1.543 -1.599 -1.953; C 0.344 1.422 -1.071; O 0.576 2.299 -1.771; C 1.590 -0.851 -0.189; O 2.591 -1.387 -0.340; C 0.116 1.179 2.674; N -0.775 0.297 1.915; C -2.102 0.910 1.815; C -0.882 -0.995 2.599; H 1.106 0.732 2.740; H -0.274 1.341 3.688; H 0.199 2.140 2.168; H -2.027 1.865 1.299; H -2.527 1.074 2.815; H -2.765 0.257 1.249; H -1.295 -0.864 3.608; H -1.534 -1.657 2.031; H 0.103 -1.453 2.673"}}, {"species": "CO", "name": "carbon monoxide", "formula": "CO", "smiles": "[C-]#[O+]", "spin": "singlet"}], "notes_on_the_results": {"doubts": ["ωB97M-V's reaction energy is 37 kJ/mol below CCSD(T)'s 146 (both electronic), so the main value is unsure.", "The reaction energy by ωB97M(2) lies 75 kJ/mol outside the range of ωB97M-V, PBE0-D3(BJ) and r²SCAN-D4. Either side may be wrong, as where one determinant describes a species badly.", "The methods disagree on the spin of Fe(CO)3(NMe3): the singlet is lower in ωB97M(2). Every value is for the triplet.", "CCSD(T) is unsure for Fe(CO)3(NMe3), whose T1 diagnostic is 0.046.", "The DFT code warned of Fe(CO)3(NMe3) in CCSD(T) (failed full ci check), so that method's value is less sure."]}, "run_times": ["search over shapes, conformers and spins, with the learned potential OrbMol-v2, 3 runs (2 to 22 atoms): 11 to 265 s each on 4 vCPUs (AMD EPYC, Intel Xeon).", "PBE0-D3(BJ) relaxations and vibrations, in the DFT code (22 atoms): 847 s on 16 vCPUs (AMD EPYC).", "single points in four functionals, with PBE0's charges and bond orders, in the DFT code (22 atoms): 398 s on 16 vCPUs (AMD EPYC).", "PBE0-D3(BJ) relaxations and vibrations, in the DFT code (20 atoms): 4,483 s on 8 vCPUs (AMD EPYC).", "single points in four functionals, with PBE0's charges and bond orders, in the DFT code, 2 runs (20 atoms): 472 to 1,266 s each on 8 vCPUs (AMD EPYC).", "PBE0-D3(BJ) relaxations and vibrations, in the DFT code (2 atoms): 6 s on 4 vCPUs (AMD EPYC).", "single points in four functionals, with PBE0's charges and bond orders, in the DFT code (2 atoms): 9 s on 4 vCPUs (AMD EPYC).", "CCSD(T) in a triple-zeta basis, and MP2 in a quadruple-zeta one, in the DFT code, 2 runs (20 to 22 atoms): 52 to 169 s each on one H200.", "CCSD(T) in a triple-zeta basis, and MP2 in a quadruple-zeta one, in the DFT code (2 atoms): 3 s on 4 vCPUs (AMD EPYC).", "PBE0-D3(BJ) single points of the two unrelaxed fragments, in the DFT code (20 atoms): 29 s on 8 vCPUs (AMD EPYC)."]}